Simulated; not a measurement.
{"formula": "Mg6TiO8", "space_group": "Fm-3m", "property": "point defect", "of": {"defect": "interstitial Ti"}, "method": {"name": "r²SCAN supercell at one k-point, searched from several starting structures in PBEsol, corrected for its size, and set against HSE06's band edges", "program": "VASP 6.6.1, with our DFT code for the band edges and the permittivity, and pydefect 0.10.1 for the correction", "known_error": "This sort of defect wasn't checked systematically, but donors' levels deeper than 0.1 eV were 0.4 eV from measured ones on average, and anion vacancies' 0.6 eV; formation energies were 0.5 eV off for Schottky and Frenkel pairs, nearly all in halides, and a like calculation of neutral oxygen vacancies was 0.8 eV off."}, "notes": ["Where Ti has a partly filled d or f shell, its levels are less sure, since r²SCAN misplaces such a shell.", "The remaining notes are on the crystal's structure and ground state.", "In a wide-gap oxide of Ti, V, Nb, Ta, Mo or W, the gap in r²SCAN is typically 0 to 15% below the measured edge of absorption, by our tests."], "caution": "Some of these results are doubtful; see the notes after them.", "structure": {"cell": {"a": 8.427}, "sites": [["Mg", "24d", 0, 0.25, 0.25], ["Ti", "4a", 0, 0, 0], ["O", "8c", 0.25, 0.25, 0.25], ["O", "24e", 0.2319, 0, 0]], "relaxed_in": "r²SCAN", "starting_structure": "a calculated one, made by putting other elements into a structure from the Materials Project or the Crystallography Open Database and relaxing it with the learned potential PET-OMat"}, "values": {"host_band_gap_eV": 5.47, "stable_charges": null, "transition_levels": [{"charges": "+4/+3", "above_valence_band_eV": 3.72, "below_conduction_band_eV": 1.75}, {"charges": "+3/+2", "above_valence_band_eV": 4.03, "below_conduction_band_eV": 1.44}, {"charges": "+2/+1", "above_valence_band_eV": null, "below_conduction_band_eV": null}], "formation_energy_with_fermi_level_at_valence_band_top_eV": {"+4": -15.15, "+3": -11.43, "+2": -7.4, "+1": null}, "formation_energy_with_fermi_level_in_mid_gap_eV": -4.21, "growth_for_these_energies": {"favours_the_defect": "most", "chemical_potentials_from_elements_at_0_K_eV": {"Ti": -0.96}, "in_equilibrium_with": ["the phases into which the crystal would decompose, in its place", "solid MgO from the Materials Project", "solid MgTiO₃ from the Materials Project", "solid TiO from the Materials Project"]}, "opposite_growth": {"chemical_potentials_from_elements_at_0_K_eV": {"Ti": -8.06}, "in_equilibrium_with": ["the phases into which the crystal would decompose, in its place", "O₂ gas at 1000 K and 1 bar", "solid MgO from the Materials Project", "solid MgTiO₃ from the Materials Project"], "adds_to_formation_energy_eV": 7.1}, "unpaired_electrons": {"+4": 0, "+3": 1, "+2": 2}, "capture_of_a_carrier": {"charge_before": 3, "captures": "hole", "zero_phonon_line_eV": 3.72, "relaxation_energy_eV": 1.99, "mean_phonon_energy_meV": 75, "huang_rhys_factor": 26.5, "classical_barrier_to_nonradiative_capture_eV": 0.38, "emission_peak_if_radiative_eV": 1.73, "emission_width_at_300_K_eV": 0.96}}, "ground_state": {"method": "r²SCAN", "program": "our DFT code", "energy_above_hull_meV_per_atom": 32, "magnetic_order": "none"}, "notes_on_the_results": {"notes": ["Charges from +4 to −2 were calculated, in a supercell of 90 atoms whose images lie 10.3 Å apart. There, at one mean-value k-point, away from Γ, VASP relaxed 19 defect structures with PBEsol, and then, with r²SCAN, the best at each charge that the defect held. A relaxation stops, often at its first step in the second functional, once it is predicted to gain under 4 meV more in the first or 8 meV in the second, and that gain is counted. One that runs out of steps may have up to 50 meV left. The size correction (after Kumagai and Oba) uses a static permittivity of 11.9.", "Aligned by the mean electrostatic potential, HSE06's valence-band top lies 0.80 eV below r²SCAN's, and its conduction-band bottom 0.55 eV above r²SCAN's, whose gap is 4.12 eV with the supercell's settings. Unless it is said below, a deep level stays put while those edges move, so its depth changes by that edge's shift.", "The level (+2/+1) isn't given: a further electron may well be held like the one before it, but this method can't show how deeply. The charge of +2 may not be stable at all, since the state at a charge of −1 may lie lower.", "At a charge of +4, it has 6 O at 2.00 Å. At a charge of +3, with one unpaired electron and 87% of the atoms' spin on one Ti, it has 6 O at 2.03 to 2.12 Å. At a charge of +2, with two unpaired electrons and 68% of the atoms' spin on one Ti, it has 6 O at 2.11 to 2.15 Å. At a charge of −2, it has 6 O at 2.12 Å.", "These energies put the crystal 32 meV per atom above its competing phases of other formulas, so it is taken as level with them, which narrows the chemical potentials' range or fixes them. From its element at 0 K, whatever else that would form, it costs 0.96 eV less.", "At a charge of +3 the defect can capture a hole from the valence-band top, which frees 3.72 eV. The atoms then move, by 1.3 amu^½ Å in mass-weighted distance, and give 1.99 eV to phonons, so the emission peaks at 1.73 eV. Of that relaxation, 1.21 eV is the correction for the cell's size, mostly for the ions' polarisation beyond it. The motion and its forces are only those within the cell. By the forces that set off that motion, the phonons' mean energy is 75 meV, and so the Huang–Rhys factor is 27. That makes the band 0.91 eV wide at half its height in the cold, and 0.96 eV at 300 K. The two states' parabolas cross 0.38 eV up, which is the classical barrier to capture without light. Any error in HSE06's gap passes into these energies. Stiff modes rule the phonons' mean energy, so the Huang–Rhys factor is a lower bound. The hole is taken from its band's edge, though by this method it first traps itself in this crystal, by 0.58 eV, which would lower the zero-phonon line by as much. In our tests in GaN, this method's emission peaks were 0.15 to 0.9 eV too low.", "These further numbers aren't settled. A state at a charge of 0 isn't counted, since some of the charge is in a band. If it is counted, then by r²SCAN's own states, at +4, +3, +2, +1, 0 and −2, (+2/−2) lies 0.36 eV below the conduction-band bottom, (+2/+1) lies 0.41 eV inside the conduction band and (+1/0) lies 0.61 eV inside the conduction band. A carrier in a wide orbital is counted from its band edge there, and moves with it from r²SCAN to HSE06. The energy of so spread an electron depends on the cell. At its one k-point, the perfect crystal's lowest empty level lies 0.05 eV above the conduction-band bottom. With a calculated band mass of 3.1 free-electron masses, a hydrogen-like model would bind the hole at a charge of −1 by roughly 1.2 eV, though it doesn't hold for so tight an orbit.", "At a charge of −2, but for the move of the conduction-band bottom to HSE06's, electrons are bound hardly more deeply than in the perfect crystal, if at all, and may lie on the host. So that charge isn't counted. Whether a charge more negative than +1 is stable isn't known, since that turns on an energy that this method can't give.", "These numbers aren't settled, and are only for information. The charges that came out stable are +4, +3, +2 and −2. With the Fermi level at the valence-band top, the formation energy came out at −2.18 eV or less at a charge of +1 and 13.05 eV at −2. A bound isn't a run's energy, but that of the next charge with a weakly bound carrier added. Counted from the valence-band top, the runs put the level (+2/−2) at 5.11 eV.", "O₂ is taken as no richer than at 1000 K and 1 bar, and all else is at 0 K. With the Fermi level less than 3.81 eV above the valence-band top its energy is below zero, so it would form until it had pushed the Fermi level back.", "The size correction reaches 1.8 eV, so the energy at a charge of +4 and +3 is less sure. Each charge's spin was chosen at a k-point that splits degenerate levels, and in PBEsol unless another came close there, so a higher one may be the true one. Only its likeliest places were calculated, so a lower one may have been missed. Only the nearest neighbours are listed, so longer bonds may be left out. In such a compound of Ti, HSE06's gap may be too wide as well as too narrow, and the levels' depths err with it. The edges' error also passes into the formation energies of charged states, and of those with a shallow or localised carrier."]}, "run_times": {"this_property": ["Our DFT code, r²SCAN single point (15 atoms, 4×4×4 k-mesh): 7 s on 4 vCPUs (AMD EPYC).", "Our DFT code, HSE06 single point with band energies (15 atoms, 4×4×4 k-mesh, bands at 1 k-point): 16 s on 16 vCPUs (AMD EPYC).", "Our DFT code, r²SCAN single point with band energies (15 atoms, 5×5×5 k-mesh, bands at 4 k-points): 6 s on 4 vCPUs (AMD EPYC).", "Our DFT code, r²SCAN DFPT Γ-point phonons, permittivity and Born charges with their ground state (15 atoms, 4×4×4 k-mesh, further k-points of its own for the field's response): 20 s on 16 vCPUs (AMD EPYC).", "pydefect, finite-size charge corrections, 22 runs: 2 to 3 s each on 4 vCPUs, summing to 49 s.", "Its runs, timed or not, include those on the perfect crystal, and any on an element, but not those behind its hull of competing phases."]}}